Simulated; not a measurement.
{"formula": "C8H16Cl5NbO2", "space_group": "P-1", "property": "band gap", "method": {"name": "HSE06, without phonons or spin–orbit coupling, but for the values that name the coupling", "program": "dft", "known_error": ""}, "notes": ["HSE06's band edges were sought on its k-mesh, at points where the ground state's bands lie at or near their edges, and where its own levels pointed to a narrower gap. So a place that symmetry doesn't fix is usually taken from those bands, and is only rough.", "Coordinates of k are in the reciprocal axes of the conventional cell."], "values": {"band_gap_eV": 3.52, "gap_type": "indirect, but nearly direct", "valence_top_at": "zone-boundary point k = (0.5, 0.5, 0)", "conduction_bottom_at": "zone-boundary point k = (0.5, 0, −0.5)", "least_direct_gap_eV": 3.55, "least_direct_gap_at": "near k = (0.44, 0.57, 0.15)", "band_gap_with_spin_orbit_eV": 3.51}, "structure": {"cell": {"a": 6.539, "b": 8.752, "c": 13.491, "alpha": 86.42, "beta": 89.29, "gamma": 76.56}, "sites": [["Nb", "2i", 0.1531, 0.2199, 0.2275], ["H", "2i", 0.0055, 0.2901, 0.8393], ["H", "2i", 0.0562, 0.0925, 0.8011], ["H", "2i", 0.1002, 0.887, 0.9684], ["H", "2i", 0.1918, 0.6779, 0.9781], ["H", "2i", 0.2158, 0.1415, 0.8959], ["H", "2i", 0.2259, 0.6046, 0.4553], ["H", "2i", 0.2204, 0.7879, 0.5079], ["H", "2i", 0.2177, 0.2461, 0.5669], ["H", "2i", 0.2128, 0.4481, 0.872], ["H", "2i", 0.349, 0.7978, 0.9159], ["H", "2i", 0.3779, 0.5856, 0.3012], ["H", "2i", 0.4041, 0.6225, 0.5514], ["H", "2i", 0.4072, 0.1654, 0.477], ["H", "2i", 0.4063, 0.0751, 0.5994], ["H", "2i", 0.4332, 0.3063, 0.9154], ["H", "2i", 0.4698, 0.4801, 0.8487], ["C", "2i", 0.1258, 0.1831, 0.828], ["C", "2i", 0.1892, 0.7849, 0.9312], ["C", "2i", 0.3221, 0.6786, 0.4835], ["C", "2i", 0.3823, 0.1871, 0.5552], ["C", "2i", 0.3756, 0.3927, 0.8539], ["C", "2i", 0.3832, 0.3125, 0.7607], ["C", "2i", 0.4755, 0.7174, 0.4103], ["C", "2i", 0.4819, 0.6611, 0.3174], ["O", "2i", 0.0895, 0.7758, 0.8412], ["O", "2i", 0.2654, 0.2145, 0.7493], ["Cl", "2i", 0.0168, 0.4295, 0.3317], ["Cl", "2i", 0.0952, 0.0395, 0.3561], ["Cl", "2i", 0.2095, 0.4136, 0.0992], ["Cl", "2i", 0.3134, 0.01, 0.1219], ["Cl", "2i", 0.5041, 0.2072, 0.2823]], "relaxed_in": "r²SCAN+rVV10", "starting_structure": "a measured one from the Crystallography Open Database"}, "ground_state": {"method": "r²SCAN+rVV10", "program": "dft", "energy_above_hull_meV_per_atom": 90, "band_gap_eV": 2.7, "magnetic_order": "none"}, "notes_on_the_results": {"notes": ["The gap with spin–orbit coupling is HSE06's, less the 0.01 eV that the coupling takes from the gap in r²SCAN on this structure."]}, "run_times": {"this_property": ["HSE06 single point with band energies (64 atoms, 12 k-points, bands at 7 k-points): 39 s on 32 vCPUs (AMD EPYC).", "r²SCAN single point, 2 runs (64 atoms): 9 s (18 k-points) and 20 s (60 k-points) on 16 vCPUs (AMD EPYC).", "r²SCAN single point with band energies, 3 runs (64 atoms, 18 k-points): from 12 s (bands at 15 k-points) to 25 s (bands at 61 k-points) on 16 vCPUs (AMD EPYC), summing to 61 s.", "r²SCAN+SOC single point with band energies (64 atoms, 18 k-points, with a search for the band edges over many further k-points): 35 s on 16 vCPUs (AMD EPYC).", "Together these used 54 vCPU-minutes.", "Of these, the runs added for a study of the band edges with spin–orbit coupling (methods run: r²SCAN, r²SCAN+SOC) used 33 vCPU-minutes.", "A calculation may also rest on runs that weren't added for it."]}}